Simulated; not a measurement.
{"formula": "NaCaTmF6", "space_group": "P3", "property": "relaxed structure and formation energy", "method": {"name": "r²SCAN", "program": "our DFT code", "known_error": "On compounds of trivalent lanthanides with 4f in the core in our tests, it missed measured volumes by 1.5% and five formation enthalpies by 0.1 eV per atom on average. Its competing phases and elements may have used any of our builds. Put on one zero, their energies agreed within 0.13 meV per atom in nine of ten, but about one magnetic run in fifty ended in another state."}, "notes": ["A learned potential took the relaxation's first steps, and DFT finished it. No distortion of lower symmetry was looked for, except any that an order of spins or orbitals brings, so the crystal may be unstable against one.", "The hull is built from a list of measured and predicted phases of these elements, in the same method. Most of those were relaxed by a learned potential and then loosely by DFT, which in a few left the potential's cell as it was.", "A label such as F1 counts that element's sites, in the structure's order.", "The formation energy is relative to bcc Na, fcc Ca, hcp Tm (taken without spin, though weak 5d moments would lower that metal by about 25 meV per atom in r²SCAN with 4f frozen) and F₂ molecules.", "Our list of phases has no other structure of this formula, so none was compared.", "Tm is calculated as trivalent, with its 4f electrons held in the core, so their moment and levels are left out. Its PAW file is pslibrary's, regenerated with an added f projector that was set by agreement with VASP.", "Holding 4f in the core leaves false steps in formation energy from one lanthanide to the next. The energy above the hull mostly cancels these steps. A frozen 4f shell overstates the lanthanides' contraction. In our r²SCAN tests against measured cells, insulators' volumes were typically 2% too large with Pr or Nd and 1 to 2% too small with Dy to Tm, against 0.5% too large with Y, La or Lu. Tm's empty 4f level may really lie below the conduction band, and narrow the gap.", "The gap in r²SCAN is usually too narrow, unless a real 4f level lies inside it."], "values": {"formation_energy_eV_per_atom": -4.128, "energy_above_hull_meV_per_atom": 0, "band_gap_eV": 8.56, "gap_is_direct": false, "least_direct_gap_eV": 8.59, "density_g_per_cm3": 5.42, "volume_Å3_per_atom": 11.77, "magnetic_order_without_4f_moments": "none", "dimensions_of_bonding": 3, "is_polar": true, "nearest_neighbours_Å": {"Tm–F": 2.24, "Na–F": 2.28, "Ca–F": 2.37}, "neighbours": {"Na": "6 F (3 at 2.28 and 3 at 2.32 Å)", "Ca": "9 F (3 at 2.37, 3 at 2.38 and 3 at 2.40 Å) [CaF₉ tricapped trigonal prism]", "Tm": "9 F (3 at 2.24, 3 at 2.29 and 3 at 2.30 Å) [TmF₉ tricapped trigonal prism]", "F1": "1 Tm at 2.24 Å, 1 Na at 2.32 Å and 2 Ca at 2.38 and 2.40 Å", "F2": "1 Na at 2.28 Å, 2 Tm at 2.29 and 2.30 Å and 1 Ca at 2.37 Å"}, "shortest_distances_of_other_pairs_Å": {"Na–Na": 3.49, "Ca–Ca": 3.49, "Tm–Tm": 3.49, "Na–Ca": 3.5, "Na–Tm": 3.57, "Ca–Tm": 3.82}, "lowest_mixture_of_other_formulas": [{"formula": "NaTmF4", "space_group": "Pc", "share_of_atoms": 0.667, "formation_energy_eV_per_atom": -4.061, "structure_is_by_analogy": true}, {"formula": "CaF2", "space_group": "Fm-3m", "share_of_atoms": 0.333, "formation_energy_eV_per_atom": -4.245, "structure_is_from": "the Materials Project"}], "energy_above_that_mixture_meV_per_atom": -6}, "structure": {"cell": {"a": 5.923, "c": 3.486}, "sites": [["Na", "1a", 0, 0, 0], ["Ca", "1b", "1/3", "2/3", 0.2189], ["Tm", "1c", "2/3", "1/3", 0.7081], ["F", "3d", 0.0669, 0.6846, 0.7148], ["F", "3d", 0.4026, 0.0966, 0.2106]], "relaxed_in": "r²SCAN", "before_relaxation": {"source": "a calculated one, made by putting other elements into a structure from the Materials Project or the Crystallography Open Database and relaxing it with the learned potential PET-OMat", "space_group": "P3", "cell": {"a": 6.008, "c": 3.549}, "sites": [["Na", "1a", 0, 0, 0], ["Ca", "1b", "1/3", "2/3", 0.2436], ["Tm", "1c", "2/3", "1/3", 0.731], ["F", "3d", 0.0658, 0.6795, 0.7385], ["F", "3d", 0.4014, 0.0977, 0.2341]]}}, "notes_on_the_results": {"notes": ["Through its 6 F, Na shares edges with 3 Ca and 3 Tm, and corners with 3 Ca and 3 Tm. Through its 9 F, Ca shares faces with 2 Ca, edges with 3 Na and 6 Tm, and corners with 3 Na. Through its 9 F, Tm shares faces with 2 Tm, edges with 3 Na and 6 Ca, and corners with 3 Na.", "No moments survive from a start with parallel spins.", "The band gap is indirect, from a point near k = (0.51, −0.02, 0.36) to Γ. The least direct gap lies at Γ. Here k is in the reciprocal axes of the conventional cell."]}, "run_times": {"relaxation_and_ground_state": ["The learned potential PET-OMat, first guess at the structure, which DFT may not use (9 atoms): 7 s on 4 vCPUs (AMD EPYC).", "Our DFT code, r²SCAN single point, 2 runs (9 atoms): 15 s (112 k-points, spin-polarised) and 17 s (384 k-points) on 4 vCPUs (Intel Xeon).", "Our DFT code, r²SCAN relaxation (9 atoms, 112 k-points, 5 steps): 13 s on 4 vCPUs (Intel Xeon).", "Our DFT code, r²SCAN single point with band energies, 3 runs (9 atoms, 112 k-points): from 9 s (bands at 15 k-points) to 18 s (bands at 93 k-points) on 4 vCPUs (Intel Xeon), summing to 38 s.", "Together these used 6.0 vCPU-minutes."]}}